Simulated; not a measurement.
{"formula": "Ag3BiSe4", "space_group": "C2/m", "property": "pair of antisites", "of": {"defect": "Ag and Bi on each other's sites", "charge": 0}, "method": {"name": "r²SCAN supercell, relaxed in a fixed cell", "program": "dft", "known_error": "It wasn't checked against measurement; in our tests larger cells changed it by up to 0.52 eV, and may change it by more where the two atoms aren't neighbours or leave their sites."}, "notes": ["Two nearby atoms of unlike elements, from among Ag and Bi, were exchanged in a supercell of 48 atoms that repeats every 10.8 Å, and all atoms were relaxed in the fixed cell.", "An element's sites are numbered in the order in which the structure lists them.", "The values leave out spin–orbit coupling."], "values": {"energy_to_exchange_two_nearby_atoms_eV": 0.5}, "structure": {"cell": {"a": 11.032, "b": 8.069, "c": 4.183, "beta": 90.65}, "sites": [["Ag", "2a", 0, 0, 0], ["Ag", "4f", 0.25, 0.25, 0.5], ["Bi", "2b", 0, 0.5, 0], ["Se", "4h", 0, 0.2435, 0.5], ["Se", "4i", 0.24, 0, 0.8864]], "relaxed_in": "r²SCAN", "starting_structure": "a calculated one from the Alexandria database"}, "ground_state": {"method": "r²SCAN", "program": "dft", "energy_above_hull_meV_per_atom": 28, "magnetic_order": "none"}, "notes_on_the_results": {"notes": ["The cheapest pair is Ag2–Bi (3.99 Å), whose exchange takes 0.50 eV.", "The mean distance to the atoms that were nearest to each site goes from 2.67 to 2.89 Å with Bi on Ag2's site (4 Se) and from 2.93 to 2.86 Å with Ag on Bi's site (6 Se, which end at 2.67 to 3.18 Å). Those atoms are each site's nearest before the swap, and needn't be so afterwards.", "A learned potential (PET-OMat) gave DFT its first guesses, and found no other low minimum by pushing the atoms around this pair, leaving aside any in which it goes back. Also relaxed: Ag2–Bi (4.02 Å), 0.03 eV higher; Ag1–Bi (4.03 Å), 0.28 eV higher. Part of that comparison is only on the relaxation's coarser k-points."]}, "run_times": {"this_property": ["The learned potential PET-OMat, relaxations of a supercell with an antisite pair (48 atoms, 3 defect positions): 32 s on 16 vCPUs (AMD EPYC).", "r²SCAN relaxation in a fixed cell, 3 runs (48 atoms, 18 k-points): from 6 s (5 steps) to 6 s (6 steps) on one H100 GPU, summing to 19 s.", "r²SCAN relaxation in a fixed cell (48 atoms, 18 k-points, 5 steps): 57 s on 16 vCPUs (AMD EPYC).", "r²SCAN single point, 8 runs: from 10 s (8 atoms, 108 k-points) to 7.2 min (48 atoms, 18 k-points, spin-polarised) on 4 vCPUs, summing to 37 min.", "r²SCAN single point, 3 runs (48 atoms, 144 k-points): 2.8 to 20 min each on 16 vCPUs, summing to 27 min.", "Together these used 10 vCPU-hours and 19 s of an H100.", "Its runs, timed or not, include those on the perfect crystal."]}}